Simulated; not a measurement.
{"formula": "Tl3YSb2Te6", "space_group": "C2/m", "property": "orbital make-up of the electronic states", "method": {"name": "r²SCAN+rVV10, with Löwdin's projections of the states", "program": "our DFT code", "known_error": "In our tests on 61 crystals, our DFT code and VASP agreed within 0.05 eV on a centre and 1 point on a share nine times in ten, but another choice of orbitals often changes a share by 10 to 60% of itself, and typically moves a centre by 0.1 eV, or by 0.3 for an early metal's d and 0.7 for a metal's p."}, "notes": ["Our DFT code projects the states on free atoms' orbitals, made orthogonal by Löwdin's method, and our own script averages over energy, so counts and shares are approximate.", "A shell's centre is the mean energy of the middle 80% of its filled states, over all its element's atoms, and its marks are the means around their 10% and 90% points. Its count includes its share of the bonds, so a formally empty shell has one too.", "Energies are from the valence-band top, and states are counted down to −17 eV. A shell may have gaps between its marks, so its centre is a mean and needn't be a level. Weight in a distant band can pull a mark far out, and the centre too.", "The shares of the highest filled and the lowest empty state are means over any states that are degenerate with them. Those within 0.3 eV can differ, since a flatter band nearby can outweigh that state.", "The rest of the states lies in shells that aren't named, such as most elements' outer s, or in no orbital, as between the atoms. Most metals' empty p shells aren't projected on, so their neighbours' counts and shares take in part of that weight.", "The d shell of Y is wide enough to take in part of the neighbours' states, so its weight in the filled states can be too high.", "These states are calculated without spin–orbit coupling, which would split Sb 5p, Te 5p and Tl 6p.", "The remaining notes are on the crystal's structure and ground state.", "Without spin–orbit coupling, a narrow gap in r²SCAN+rVV10 of a compound of Sb, Te, Hg or Tl can be too wide as well as too narrow.", "With spin–orbit coupling a gap in r²SCAN+rVV10 is usually too narrow, so it needn't be nearer the real one than the gap without."], "structure": {"cell": {"a": 7.69, "b": 13.317, "c": 8.312, "beta": 107.94}, "sites": [["Tl", "2a", 0, 0, 0], ["Tl", "4g", 0, 0.3358, 0], ["Y", "2d", 0, 0.5, 0.5], ["Sb", "4h", 0, 0.1665, 0.5], ["Te", "4i", 0.2368, 0, 0.7145], ["Te", "8j", 0.2401, 0.3329, 0.7178]], "relaxed_in": "r²SCAN+rVV10", "starting_structure": "a calculated one from the Alexandria database"}, "values": {"filled_shells": {"Tl 6s": {"electrons_per_atom": 1.9, "centre_eV": -5.09, "lower_mark_eV": -6.3, "upper_mark_eV": -1.2}, "Tl 6p": {"electrons_per_atom": 1.1, "centre_eV": null, "lower_mark_eV": null, "upper_mark_eV": -1.2}, "Y 4d": {"electrons_per_atom": 1.8, "centre_eV": null, "lower_mark_eV": null, "upper_mark_eV": -0.8}, "Sb 5s": {"electrons_per_atom": 1.9, "centre_eV": -8.8, "lower_mark_eV": -12.3, "upper_mark_eV": -1.6}, "Sb 5p": {"electrons_per_atom": 2.6, "centre_eV": null, "lower_mark_eV": null, "upper_mark_eV": -2.2}, "Te 5s": {"electrons_per_atom": 1.8, "centre_eV": -10.99, "lower_mark_eV": -12.1, "upper_mark_eV": -7.8}, "Te 5p": {"electrons_per_atom": 4.4, "centre_eV": -2.38, "lower_mark_eV": -5.2, "upper_mark_eV": -0.9}}, "shares_within_0.3_eV_of_the_valence_band_top_percent": {"Te 5p": 59, "Tl 6s": 20, "Sb 5p": 8, "Y 4d": 4, "Tl 6p": 3, "Te 5s": 3, "Sb 5s": 2, "the rest": 2}, "shares_within_0.3_eV_of_the_conduction_band_bottom_percent": {"Tl 6p": 38, "Sb 5p": 34, "Te 5p": 12, "Te 5s": 10, "Y 4d": 2, "Tl 6s": 1, "the rest": 4}, "shares_of_the_highest_filled_state_percent": {"Te 5p": 59, "Tl 6s": 18, "Sb 5p": 14, "Te 5s": 4, "Tl 6p": 2, "Y 4d": 1, "the rest": 1}, "shares_of_the_lowest_empty_state_percent": {"Tl 6p": 48, "Sb 5p": 28, "Te 5s": 15, "Te 5p": 6, "the rest": 3}}, "ground_state": {"method": "r²SCAN+rVV10", "program": "our DFT code", "energy_above_hull_meV_per_atom": 5, "magnetic_order": "none"}, "notes_on_the_results": {"notes": ["Part of Tl 6p lies far down, among the s bands, which pull its lower mark down to −11.4 eV, and can pull its centre too, which comes out at −4.11 eV, so neither is given as a value.", "Part of Y 4d lies far down, among the s bands, which pull its lower mark down to −9.7 eV, and can pull its centre too, which comes out at −2.77 eV, so neither is given as a value.", "Part of Sb 5p lies far down, among the s bands, which pull its lower mark down to −9.1 eV, and can pull its centre too, which comes out at −3.93 eV, so neither is given as a value."]}, "run_times": {"this_property": ["Our DFT code, r²SCAN+rVV10 single point with density of states (12 atoms, 100 k-points, 567-point k-mesh for the density of states): 82 s on 16 vCPUs (Intel Xeon)."]}}